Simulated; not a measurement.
{"formula": "ErZnAsO", "space_group": "P4/nmm", "property": "phonon spectrum", "method": {"name": "harmonic phonons by finite displacements in r²SCAN", "program": "Our DFT code for the forces and phonopy 4.13 for the interpolation, with our own scripts for the force constants and sums", "known_error": "In our tests of r²SCAN on insulators without moments, the highest optical frequency at Γ, without any longitudinal shift, was typically 1.3% from the measured one (91 crystals) and the entropy at 298 K 1.2% (62), with nine in ten within about 6 and 4%, but one soft polar mode was 30% too low."}, "notes": ["The force constants are from frozen waves at 7 distinct wavevectors, on a superlattice that is at least 11 Å across.", "The LO–TO splitting is from Born charges and ε∞ found by perturbation theory in our DFT code with r²SCAN.", "The optical frequencies at Γ are without the shift of the longitudinal modes.", "The sums over the modes are given whether or not the crystal survives to each temperature, and leave out anharmonicity and thermal expansion.", "The sums also lack the part of the 4f electrons that are held in the core.", "An instability between the calculated wavevectors could be missed, as could a weak one to a uniform strain.", "The Debye temperature is that of a Debye spectrum with the same mean frequency, and can lie far from the usual one, which rests on the sound waves.", "The dispersion's lines are in the reciprocal axes of the conventional cell, and run from Γ up to the wave that doubles the primitive cell. A point with * is interpolated, which is least sure for the lowest branches, and can make a real mode imaginary. At ζ = 0 the longitudinal modes have their shift for that direction.", "Our tests of these vibrations against measurement had no crystal with a partly filled 4f shell in the core.", "The remaining notes are on the crystal's structure and ground state.", "Er is calculated as trivalent, with its 4f electrons held in the core, so their moment and levels are left out. Its PAW file is pslibrary's, regenerated with an added f projector that was set by agreement with VASP.", "The gap in r²SCAN is typically 20 to 30% too narrow, by our tests."], "values": {"has_imaginary_modes": false, "highest_frequency_cm-1": 596, "optical_frequencies_at_gamma_cm-1": [44, 44, 91, 102, 102, 121, 121, 123, 152, 152, 170, 194, 194, 202, 230, 366, 366, 371, 459, 526, 526], "highest_longitudinal_frequency_at_gamma_cm-1": 556, "frequencies_at_zone_boundary_cm-1": {"Z": [24, 24, 35, 35, 66, 77, 107, 107, 117, 117, 124, 152, 152, 173, 193, 193, 202, 252, 368, 368, 370, 526, 526, 556], "M": [56, 56, 99, 99, 106, 106, 114, 114, 134, 134, 180, 180, 188, 188, 192, 192, 228, 228, 343, 343, 351, 351, 596, 596], "A": [62, 62, 103, 103, 106, 106, 115, 115, 132, 132, 179, 179, 186, 186, 194, 194, 230, 230, 345, 345, 351, 351, 593, 593], "X": [70, 70, 71, 71, 86, 86, 100, 100, 139, 139, 168, 168, 173, 173, 196, 196, 218, 218, 386, 386, 458, 458, 519, 519], "R": [72, 72, 73, 73, 78, 78, 99, 99, 139, 139, 171, 171, 173, 173, 195, 195, 217, 217, 380, 380, 457, 457, 524, 524]}, "dispersion_cm-1": {"(ζ, 0, 0)": {"ζ = 0": [0, 0, 0, 44, 52, 91, 102, 102, 121, 121, 123, 152, 170, 188, 194, 194, 202, 230, 366, 371, 439, 459, 526, 526], "ζ = 1/8*": [21, 23, 46, 52, 61, 86, 103, 116, 119, 122, 131, 154, 168, 192, 193, 193, 199, 227, 370, 374, 446, 451, 522, 529], "ζ = 1/4*": [41, 46, 70, 73, 79, 79, 102, 113, 125, 136, 148, 159, 166, 189, 193, 196, 202, 222, 370, 395, 422, 476, 509, 533], "ζ = 3/8*": [55, 69, 72, 74, 87, 90, 90, 108, 134, 141, 163, 165, 167, 182, 194, 196, 213, 219, 375, 402, 425, 487, 500, 530], "ζ = 1/2": [70, 70, 71, 71, 86, 86, 100, 100, 139, 139, 168, 168, 173, 173, 196, 196, 218, 218, 386, 386, 458, 458, 519, 519]}, "(ζ, ζ, 0)": {"ζ = 0": [0, 0, 0, 44, 52, 91, 102, 102, 121, 121, 123, 152, 170, 188, 194, 194, 202, 230, 366, 371, 439, 459, 526, 526], "ζ = 1/8*": [29, 40, 52, 58, 75, 83, 114, 118, 118, 124, 133, 160, 167, 190, 195, 196, 198, 225, 355, 377, 436, 474, 508, 540], "ζ = 1/4*": [59, 62, 70, 70, 99, 102, 111, 123, 124, 133, 158, 171, 174, 184, 189, 190, 211, 223, 344, 374, 402, 455, 536, 566], "ζ = 3/8*": [58, 60, 86, 91, 108, 110, 114, 121, 128, 131, 180, 181, 183, 185, 186, 188, 224, 227, 339, 362, 365, 386, 580, 587], "ζ = 1/2": [56, 56, 99, 99, 106, 106, 114, 114, 134, 134, 180, 180, 188, 188, 192, 192, 228, 228, 343, 343, 351, 351, 596, 596]}, "(0, 0, ζ)": {"ζ = 0": [0, 0, 0, 44, 44, 102, 102, 107, 121, 121, 123, 152, 152, 170, 194, 194, 202, 252, 366, 366, 371, 526, 526, 556], "ζ = 1/8*": [8, 8, 19, 44, 44, 103, 103, 105, 121, 121, 123, 152, 152, 171, 194, 194, 202, 252, 366, 366, 371, 526, 526, 556], "ζ = 1/4*": [15, 15, 37, 41, 41, 97, 105, 105, 119, 119, 123, 152, 152, 172, 193, 193, 202, 252, 367, 367, 371, 526, 526, 556], "ζ = 3/8*": [21, 21, 38, 38, 54, 87, 106, 106, 118, 118, 123, 152, 152, 173, 193, 193, 202, 252, 367, 367, 370, 526, 526, 556], "ζ = 1/2": [24, 24, 35, 35, 66, 77, 107, 107, 117, 117, 124, 152, 152, 173, 193, 193, 202, 252, 368, 368, 370, 526, 526, 556]}}, "density_of_states": {"bin_width_cm-1": 40, "percent_of_modes": [1, 14, 18, 11, 24, 7, 0, 0, 3, 8, 3, 2, 3, 4, 3]}, "mean_frequency_cm-1": 213, "mean_frequency_by_element_cm-1": {"Er": 123, "Zn": 139, "As": 153, "O": 437}, "debye_temperature_of_the_mean_frequency_K": 409, "widest_gap_cm-1": 87, "branch_groups": [{"branches": 18, "range_cm-1": [0, 252], "kinetic_energy_percent": {"Zn": 33, "As": 33, "Er": 33}}, {"branches": 6, "range_cm-1": [339, 596], "kinetic_energy_percent": {"O": 97}}], "zero_point_energy_meV_per_atom": 39.6, "vibrational_free_energy_meV_per_atom": {"50 K": 39, "100 K": 35, "200 K": 17, "298 K": -11, "600 K": -138, "1000 K": -364}, "vibrational_entropy_J_per_K_mol_atoms": {"50 K": 3.7, "100 K": 11.1, "200 K": 23.0, "298 K": 31.5, "600 K": 47.9, "1000 K": 60.4}, "isochoric_heat_capacity_J_per_K_mol_atoms": {"50 K": 7.1, "100 K": 14.1, "200 K": 20.0, "298 K": 22.3, "600 K": 24.2, "1000 K": 24.7}, "isochoric_specific_heat_at_298_K_J_per_g_K": 0.275, "mean_on_site_force_constant_N_per_m": {"Er": 191, "Zn": 86, "As": 118, "O": 189}, "rms_displacement_along_one_axis_at_298_K_Å": {"Er": 0.078, "Zn": 0.107, "As": 0.095, "O": 0.08}, "rms_displacement_along_one_axis_at_0_K_Å": {"Er": 0.032, "Zn": 0.048, "As": 0.043, "O": 0.053}, "rms_displacement_by_axis_at_298_K_Å": {"Er": {"c": 0.082, "perpendicular to c": 0.076}, "Zn": {"c": 0.122, "perpendicular to c": 0.099}, "As": {"c": 0.09, "perpendicular to c": 0.097}, "O": {"c": 0.091, "perpendicular to c": 0.074}}}, "structure": {"origin_choice": 2, "cell": {"a": 3.901, "c": 8.821}, "sites": [["Er", "2c", 0.25, 0.25, 0.3799], ["Zn", "2a", 0.75, 0.25, 0], ["As", "2c", 0.25, 0.25, 0.817], ["O", "2b", 0.75, 0.25, 0.5]], "relaxed_in": "r²SCAN", "starting_structure": "a calculated one from the Materials Project"}, "ground_state": {"method": "r²SCAN", "program": "our DFT code", "energy_above_hull_meV_per_atom": 0, "magnetic_order_without_4f_moments": "none"}, "notes_on_the_results": {"notes": ["The zone's boundary is listed only where a wave doubles the cell. The softest mode there has 90% of its kinetic energy on Er, and moves the atoms mostly perpendicular to c."]}, "run_times": {"this_property": ["Our DFT code, r²SCAN single point, 9 runs (8 atoms, 256 k-points): 10 to 57 s each on 4 vCPUs (AMD EPYC), summing to 6.2 min.", "Our DFT code, r²SCAN single point, 22 runs: from 22 s (16 atoms, 128 k-points) to 78 s (32 atoms, 64 k-points) on 16 vCPUs (AMD EPYC), summing to 16 min.", "Our DFT code, r²SCAN DFPT permittivity and Born charges with their ground state (8 atoms, 100 k-points, 1,176-point k-mesh for the field's response in a reduced basis, 2,048-point k-mesh for the sum of the electric susceptibility): 2.1 min on 4 vCPUs (Intel Xeon 6975P-C).", "phonopy, phonon spectrum and thermal properties from given force constants (8 atoms): 2 s on 4 vCPUs (Intel Xeon).", "phonopy, phonon density of states from given force constants (8 atoms): 2 s on 4 vCPUs (Intel Xeon).", "phonopy, phonon dispersion from given force constants (8 atoms): 1 s on 4 vCPUs (Intel Xeon).", "Together these used 4.8 vCPU-hours."]}}